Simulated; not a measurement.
{"formula": "BaSi2P2", "space_group": "P4_2mc", "property": "point defect", "of": {"defect": "interstitial H"}, "method": {"name": "DD-RSH-CAM supercell at one k-point, with the atoms held where r²SCAN left them after a search in PBEsol, and corrected for its size", "program": "VASP 6.6.1, with our DFT code for the band gap and the permittivities, and pydefect 0.10.1 for the correction", "known_error": "Hydrogen's levels were 0.13 eV from measured ones on average in eight semiconductors."}, "notes": ["Charges from +1 to −1 were calculated, in a supercell of 60 atoms whose images lie 10.6 Å apart. There, at one mean-value k-point, away from Γ, VASP relaxed twelve defect structures with PBEsol, and then, with r²SCAN, the best at each charge that the defect held. A relaxation stops, often at its first step in the second functional, once it is predicted to gain under 4 meV more in the first or 8 meV in the second, and that gain is counted. One that runs out of steps may have up to 50 meV left. The size correction (after Kumagai and Oba) uses a static permittivity of 14.7 to 16.7 by axis.", "Only its likeliest places were calculated, so a lower one may have been missed. Only the nearest neighbours are listed, so longer bonds may be left out."], "structure": {"cell": {"a": 7.509, "c": 8.347}, "sites": [["Ba", "2a", 0, 0, 0], ["Ba", "2c", 0, 0.5, 0.0302], ["Si", "4e", 0.1671, 0.5, 0.6136], ["Si", "4e", 0.3347, 0.5, 0.3704], ["P", "8f", 0.2382, 0.257, 0.7578]], "relaxed_in": "r²SCAN", "starting_structure": "a guess, made by putting other elements into another crystal's structure, and relaxing or resizing it with learned potentials"}, "values": {"host_band_gap_eV": 1.32, "stable_charges": [1, -1], "transition_levels": [{"charges": "+1/-1", "above_valence_band_eV": 0.92, "below_conduction_band_eV": 0.4}]}, "ground_state": {"method": "r²SCAN", "program": "our DFT code", "energy_above_hull_meV_per_atom": 0, "magnetic_order": "none"}, "notes_on_the_results": {"notes": ["VASP then ran DD-RSH-CAM on three of the defect's structures and on the perfect cell, with the atoms held. Those are the states that were stable in r²SCAN or might become so, and the hybrid hasn't tested any other charge. The valence-band top is the perfect cell's highest level, moved by r²SCAN's step from its k-point to the true top, and the gap of 1.3 eV is DD-RSH-CAM's by our DFT code. DD-RSH-CAM's share of exact exchange falls from 100% at short range to 10% at long range, which is the inverse of the crystal's electronic permittivity, and is half way between at 0.4 Å.", "As the Fermi level rises through the gap, the defect's charge goes from +1 to −1. (+1/−1) lies 0.92 eV above the valence-band top and 0.40 eV below the conduction-band bottom. It takes more than one electron at once (negative U), and there the charge 0 lies 0.36 eV higher by a hydrogen-like estimate.", "Counting from the valence-band top, the study from r²SCAN's energies, in HSE06's gap of 1.3 eV, has (+1/−1) at 0.86 eV. That puts (+1/−1) 0.48 eV below HSE06's conduction-band bottom.", "At a charge of +1, it has 1 P at 1.42 Å. At a charge of −1, it has 1 Si at 1.61 Å.", "The remaining notes are on the crystal's structure and ground state.", "At its size, the gap in r²SCAN is typically 20 to 40% too narrow, by our tests, and can be under half the real one."]}, "run_times": {"this_property": ["Our DFT code, r²SCAN DFPT permittivity and Born charges with their ground state (20 atoms, 48 k-points, further k-points of its own for the field's response): 55 s on 16 vCPUs (AMD EPYC).", "Our DFT code, RPA@r²SCAN dielectric matrix at one q-point with its ground state (20 atoms, 1 k-point, 1,963 empty bands, 150 eV screening cutoff): 57 s on 16 vCPUs (Intel Xeon).", "Our DFT code, DD-RSH-CAM single point (20 atoms, 32 k-points): 1.8 min on 16 vCPUs (Intel Xeon).", "Our DFT code, DD-RSH-CAM's screened stand-in single point with band energies (20 atoms, 32 k-points, bands at 2 k-points): 2.8 min on 16 vCPUs (Intel Xeon).", "Our DFT code, r²SCAN single point (20 atoms, 3×3×3 k-mesh): 17 s on 4 vCPUs (Intel Xeon).", "Our DFT code, HSE06 single point with band energies (20 atoms, 32 k-points, bands at 2 k-points): 4.5 min on 16 vCPUs (Intel Xeon).", "Our DFT code, r²SCAN single point with band energies (20 atoms, 54 k-points, bands at 4 k-points): 25 s on 4 vCPUs (Intel Xeon).", "Our DFT code, r²SCAN DFPT Γ-point phonons, permittivity and Born charges with their ground state (20 atoms, 48 k-points, further k-points of its own for the field's response): 1.7 min on 16 vCPUs (AMD EPYC).", "pydefect, finite-size charge corrections, 14 runs: 2 to 4 s each on 4 vCPUs, summing to 33 s.", "Its runs, timed or not, include those on the perfect crystal, and the semilocal search for the defect's structures."]}}